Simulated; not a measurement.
{"formula": "LiScO2", "space_group": "I4_1/amd", "property": "spin–orbit splittings at the band edges", "method": {"name": "r²SCAN with spin–orbit coupling", "program": "dft", "known_error": "In our tests on 11 semiconductors with no atom heavier than tellurium, r²SCAN's split-off energies were typically 5% under the measured ones (in Carrier and Wei, arXiv:cond-mat/0403409), while its gaps are usually too narrow, and its spin splittings have had only one test against measurement (Sakano et al., arXiv:1205.3005)."}, "notes": ["The bands, and so the gap, were made self-consistent with spin–orbit coupling, with no atom moved.", "The crystal has an inversion, which with time reversal keeps every level twofold, so no band's spins are split.", "Coordinates of k are in the reciprocal axes of the conventional cell.", "The remaining notes are on the crystal's structure and ground state.", "The gap in r²SCAN is typically 20 to 30% too narrow, by our tests."], "caution": "The crystal's structure or ground state is in some doubt; see the notes after the results.", "structure": {"origin_choice": 2, "cell": {"a": 4.18, "c": 9.277}, "sites": [["Li", "4a", 0, 0.75, 0.125], ["Sc", "4b", 0, 0.25, 0.375], ["O", "8e", 0, 0.25, 0.1461]], "relaxed_in": "r²SCAN", "starting_structure": "a calculated one from the Materials Project"}, "values": {"r²SCAN_gap_without_the_coupling_eV": 4.52, "r²SCAN_gap_with_the_coupling_eV": 4.52, "valence_top_at": "zone-boundary point k = (0.5, 0.5, 0)", "conduction_bottom_at": "Γ", "valence_spin_splitting_meV": 0, "valence_spin_splitting_coefficient_α_eV_Å": 0, "conduction_spin_splitting_meV": 0, "conduction_spin_splitting_coefficient_α_eV_Å": 0}, "ground_state": {"method": "r²SCAN", "program": "dft", "energy_above_hull_meV_per_atom": 0, "magnetic_order": "none"}, "notes_on_the_results": {"notes": ["Without the coupling, neither edge is a threefold level that lies clear of the other bands, so no split-off energy is given.", "The remaining notes are on the crystal's structure and ground state.", "Learned potentials relaxed some other structures of this formula and put them higher, and DFT didn't calculate them, so one may still be lower."]}, "run_times": {"this_property": ["r²SCAN+SOC single point with band energies (8 atoms, 128 k-points, with a search for the band edges over many further k-points): 8 s on 16 vCPUs (AMD EPYC)."]}}